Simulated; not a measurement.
{"formula": "Se", "space_group": "P3_121", "property": "point defect", "of": {"defect": "N on Se's site"}, "method": {"name": "DD-RSH-CAM supercell at one k-point, with the atoms held where r²SCAN+rVV10 left them after a search in PBEsol, and corrected for its size", "program": "VASP 6.6.1, with our DFT code for the band gap and the permittivities, and pydefect 0.10.1 for the correction", "known_error": "Four deep acceptors' levels were 0.4 to 1.2 eV deeper than measured."}, "notes": ["Charges from +1 to −1 were calculated, in a supercell of 54 atoms whose images lie 12.5 Å apart. There, at one mean-value k-point, away from Γ, VASP relaxed eight defect structures with PBEsol, and then, with r²SCAN+rVV10, the best at each charge that the defect held. A relaxation stops, often at its first step in the second functional, once it is predicted to gain under 4 meV more in the first or 8 meV in the second, and that gain is counted. One that runs out of steps may have up to 50 meV left. The size correction (after Kumagai and Oba) uses a static permittivity of 9.9 to 15.6 by axis.", "Only the nearest neighbours are listed, so longer bonds may be left out."], "caution": "The crystal's structure or ground state is in some doubt; see the notes after the results.", "structure": {"cell": {"a": 4.299, "c": 5.036}, "sites": [["Se", "3a", 0.2282, 0, "1/3"]], "relaxed_in": "r²SCAN+rVV10", "starting_structure": "a measured one from the Crystallography Open Database"}, "values": {"host_band_gap_eV": 1.62, "stable_charges": [1, 0, -1], "transition_levels": [{"charges": "+1/0", "above_valence_band_eV": 0.16, "below_conduction_band_eV": 1.47}, {"charges": "0/-1", "above_valence_band_eV": 0.81, "below_conduction_band_eV": 0.81}]}, "ground_state": {"method": "r²SCAN+rVV10", "program": "our DFT code", "energy_above_hull_meV_per_atom": 0, "magnetic_order": "none"}, "notes_on_the_results": {"notes": ["VASP then ran DD-RSH-CAM on three of the defect's structures and on the perfect cell, with the atoms held. Those are the states that were stable in r²SCAN or might become so, and the hybrid hasn't tested any other charge. The valence-band top is the perfect cell's highest level, moved by r²SCAN's step from its k-point to the true top, and the gap of 1.6 eV is DD-RSH-CAM's by our DFT code. DD-RSH-CAM's share of exact exchange falls from 100% at short range to 9% at long range, which is the inverse of the crystal's electronic permittivity, and is half way between at 0.4 Å.", "As the Fermi level rises through the gap, the defect's charge goes from +1 to 0, then −1. (+1/0) lies 0.16 eV above the valence-band top and 1.47 eV below the conduction-band bottom. (0/−1) lies 0.81 eV above the valence-band top and 0.81 eV below the conduction-band bottom.", "Counting from the valence-band top, the study from r²SCAN+rVV10's energies, in HSE06's gap of 1.6 eV, has (+1/0) at 0.19 eV; (0/−1) at 0.60 eV. That puts (+1/0) 1.38 eV and (0/−1) 0.97 eV below HSE06's conduction-band bottom.", "At a charge of −1, it has 2 Se at 1.82 to 1.86 Å, where Se had 2 Se at 2.39 Å, and lies 0.3 Å off the site. At a charge of 0, with one unpaired electron and 49% of the atoms' spin on one N, it has 2 Se at 1.79 Å, where Se had 2 Se at 2.39 Å, and lies 0.7 Å off the site. At a charge of +1, it has 2 Se at 1.73 to 1.77 Å, where Se had 2 Se at 2.39 Å, and lies 0.9 Å off the site.", "The remaining notes are on the crystal's structure and ground state.", "At its size, the gap in r²SCAN+rVV10 is typically 20 to 40% too narrow, by our tests, and can be under half the real one."]}, "run_times": {"this_property": ["Our DFT code, r²SCAN DFPT permittivity and Born charges with their ground state (3 atoms, 288 k-points, 12×12×12 k-mesh for the density and further k-points of its own for the field's response): 95 s on 4 vCPUs (AMD EPYC).", "Our DFT code, RPA@r²SCAN dielectric matrix at one q-point with its ground state (3 atoms, 9 k-points, 724 empty bands, 150 eV screening cutoff): 13 s on 4 vCPUs (AMD EPYC).", "Our DFT code, DD-RSH-CAM single point (3 atoms, 243 k-points): 28 s on 16 vCPUs (AMD EPYC).", "Our DFT code, DD-RSH-CAM's screened stand-in single point with band energies (3 atoms, 243 k-points, bands at 5 k-points): 47 s on 16 vCPUs (AMD EPYC).", "Our DFT code, r²SCAN single point, 2 runs (3 atoms): 6 s (135 k-points) and 7 s (486 k-points) on 4 vCPUs (AMD EPYC).", "Our DFT code, r²SCAN single point with band energies, 6 runs (3 atoms): from 5 s (135 k-points, bands at 32 k-points) to 8 s (135 k-points, bands at 106 k-points) on 4 vCPUs (AMD EPYC), summing to 39 s.", "Our DFT code, HSE06 single point with band energies (3 atoms, 243 k-points, bands at 5 k-points): 43 s on 16 vCPUs (AMD EPYC).", "Our DFT code, r²SCAN DFPT Γ-point phonons, permittivity and Born charges with their ground state (3 atoms, 288 k-points, 12×12×12 k-mesh for the density and further k-points of its own for the field's response): 79 s on 4 vCPUs (AMD EPYC).", "pydefect, finite-size charge corrections, 9 runs: 2 to 3 s each on 4 vCPUs (AMD EPYC), summing to 21 s.", "Its runs, timed or not, include those on the perfect crystal, and the semilocal search for the defect's structures."]}}